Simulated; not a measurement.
{"formula": "K3Al2P3", "space_group": "P2_1/m", "property": "orbital make-up of the electronic states", "method": {"name": "r²SCAN+rVV10, with Löwdin's projections of the states", "program": "our DFT code", "known_error": "In our tests on 61 crystals, our DFT code and VASP agreed within 0.05 eV on a centre and 1 point on a share nine times in ten, but another choice of orbitals often changes a share by 10 to 60% of itself, and typically moves a centre by 0.1 eV, or by 0.3 for an early metal's d and 0.7 for a metal's p."}, "notes": ["Our DFT code projects the states on free atoms' orbitals, made orthogonal by Löwdin's method, and our own script averages over energy, so counts and shares are approximate.", "A shell's centre is the mean energy of the middle 80% of its filled states, over all its element's atoms, and its marks are the means around their 10% and 90% points. Its count includes its share of the bonds, so a formally empty shell has one too.", "Energies are from the valence-band top, and states are counted down to −17 eV. A shell may have gaps between its marks, so its centre is a mean and needn't be a level. Weight in a distant band can pull a mark far out, and the centre too.", "The shares of the highest filled and the lowest empty state are means over any states that are degenerate with them. Those within 0.3 eV can differ, since a flatter band nearby can outweigh that state.", "The remaining notes are on the crystal's structure and ground state.", "The gap in r²SCAN+rVV10 is typically 20 to 30% too narrow, by our tests."], "caution": "Some of these results are doubtful; see the notes after them.", "values": {"filled_shells": {"K 3p": {"electrons_per_atom": 6.0, "centre_eV": -14.34, "lower_mark_eV": -14.7, "upper_mark_eV": -14.1}, "Al 3p": {"electrons_per_atom": 1.8, "centre_eV": null, "lower_mark_eV": null, "upper_mark_eV": -1.4}, "P 3p": {"electrons_per_atom": 4.3, "centre_eV": -1.78, "lower_mark_eV": -4.5, "upper_mark_eV": -0.4}}, "shares_within_0.3_eV_of_the_valence_band_top_percent": {"P 3p": 90, "Al 3p": 3, "the rest": 8}, "shares_within_0.3_eV_of_the_conduction_band_bottom_percent": {"Al 3p": 28, "P 3p": 12, "the rest": 59}, "shares_of_the_highest_filled_state_percent": {"P 3p": 93, "Al 3p": 1, "the rest": 5}, "shares_of_the_lowest_empty_state_percent": {"Al 3p": 44, "P 3p": 11, "the rest": 46}}, "structure": {"cell": {"a": 7.318, "b": 5.777, "c": 10.151, "beta": 110.19}, "sites": [["K", "2e", 0.0236, 0.25, 0.1474], ["K", "2e", 0.3633, 0.25, 0.9336], ["K", "2e", 0.9528, 0.25, 0.5833], ["Al", "4f", 0.4789, 0, 0.3435], ["P", "2e", 0.3168, 0.25, 0.467], ["P", "2e", 0.6644, 0.25, 0.2585], ["P", "2e", 0.7425, 0.25, 0.8182]], "relaxed_in": "r²SCAN+rVV10", "starting_structure": "a calculated one from the Open Quantum Materials Database"}, "ground_state": {"method": "r²SCAN+rVV10", "program": "our DFT code", "energy_above_hull_meV_per_atom": 0, "magnetic_order": "none"}, "notes_on_the_results": {"notes": ["Part of Al 3p lies far down, among the s bands, which pull its lower mark down to −10.5 eV, and can pull its centre too, which comes out at −5.12 eV, so neither is given as a value.", "The highest energy at which K 3p holds most of the states is −14.01 eV, and the next band begins 2.25 eV above that.", "The rest of the states lies in shells that aren't named, such as most elements' outer s, or in no orbital, as between the atoms. At the conduction-band bottom it is so large that the named shells are a poor description. Most metals' empty p shells aren't projected on, so their neighbours' counts and shares take in part of that weight."]}, "run_times": {"this_property": ["Our DFT code, r²SCAN+rVV10 single point with density of states (16 atoms, 60 k-points, 480-point k-mesh for the density of states): 19 s on 16 vCPUs (AMD EPYC)."]}}